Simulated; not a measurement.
{"what": "The least recoil energy that knocks AlF off a surface, as in sputtering and in the ion step of plasma atomic layer etching", "surface": "a rearranged form of amorphous Al₂O₃ with F, then modified (O replaced by 2 F: 1 in the cell, or 0.9 per nm²)", "kick": "It's given to the group AlF, led by its Al, with ligands that it shared with its neighbours, along the outward normal. All its atoms get the same velocity, whereas a real collision usually hits one. Of a recoil of the Al alone, only 59% would be the motion of the group as a whole, so its threshold could be quite different.", "series": "Other records change the material, its ending, the modifier, its coverage, the kicked atoms or the angle.", "method": "Born–Oppenheimer molecular dynamics in plane-wave PAW DFT, with r²SCAN in VASP, a cutoff of 400 eV and no dipole correction. It has Γ alone, Gaussian smearing of 0.08 eV, whose free energy it follows, and the PAW files Al, F, H and O.", "search": "The kicked atoms are given one common velocity, and the rest start still, at 0 K. Velocity Verlet moves them on VASP's forces, with no thermostat and a time step that keeps each move under about 0.1 Å. As bonds stretch, the electrons are solved again from spin-polarised starts, and a lower state is taken. A trial near the threshold then goes back to about where that state became the lower. The energy that it still gains is added to the outward motion of the kicked atoms and their ligands. A trial ends once the leading atom has turned back, or has come clear, with whatever it carries, by 2.5 Å more than the covalent radii's sum and at least 4 Å, or by 0.8 Å less once it's over the whole slab and pulled by under 0.2 eV/Å. One that does neither in 1.6 ps or 700 steps, or that nears the slab's next image, counts as not leaving. One that is clear counts as leaving if it has energy to spare. That is its kinetic energy along the normal, less the binding that remains and the numerical drift of the total energy, of which a hot molecule, or one with atoms that weren't kicked, is charged only its rise's share. The binding comes from the slab and the fragment calculated apart, each neutral and as it stands. Kicks are tried until one that takes it off and one that doesn't lie within 6%. That assumes that a stronger kick never does less, which can fail where the atom runs into others or can take them with it. Where that seemed likely, a weaker kick was tried too.", "limits": "This is one site and one direction, and counts only the first flight. What leaves is taken to be neutral, and the electrons stay in their lowest state that was found. Their total spin is free to change, which a real flight may be too quick for, and would then cost more. There are no vibrations, which would spread the threshold, and no spin–orbit coupling, which would lower it for a heavy open-shell atom. It isn't the ion energy at which sputtering begins, since an ion passes on only part of its energy, and that has to be turned outwards.", "check_against_measurements": "Three thresholds in r²SCAN were checked against electron-beam damage. A threshold's largest part is the energy to free an atom, which was checked by 24 elements' cohesive energies, without zero-point or spin–orbit terms. In r²SCAN those are a mean of 0.36 eV (6%) off, and the differences between elements 0.51 eV (25%), of which 94% have the right sign. The three thresholds meet the marks that were set beforehand, and those differences miss theirs, of 20%. Neither check has a surface of this sort, so it's unchecked.", "slab": "Al₃₆F₁₀H₆O₅₂, over 111 Å². The slab was cut from a glass that the learned potential PET-MAD-S 1.6 quenched from the melt, and that r²SCAN+rVV10 relaxed to zero stress. Its lower part is held, and carries three split water molecules. That potential placed the water, and annealed the slab, and r²SCAN+rVV10 then chose among several forms. The top's F atoms took the places of the hydroxyls from four split water molecules. This is one patch of 1.1 nm² of one glass, whose sites differ from each other and from other patches'. All that, and any count in its name, describes the surface as it was first made. A further search with nothing added, on learned potentials and then in DFT, found a rearranged form, which is the start here. Its energy against the first, in eV a cell, is -1.16 in r²SCAN+rVV10, -1.45 in RPBE and -1.20 in rev-vdW-DF2. Back bonds broken: 5 Al–O and 3 Al–F. New ones: 3 Al–F and 3 Al–O. Some F has gone into the slab, down to 3.6 Å under its top cation. A real surface needn't have this form. The modified layer is the lowest, in r²SCAN+rVV10 in our DFT code, of those that learned potentials proposed after 4,885 trial structures. A plasma leaves a layer that is less ordered, and often thicker. Its lattice is r²SCAN+rVV10's, from our DFT code. Its free atoms were relaxed in r²SCAN in VASP, to a largest force of 0.03 eV/Å.", "threshold_in_r²SCAN": {"eV": 27.1, "between_eV": [26.6, 27.5], "found": "as the middle of those two kicks, to within 1.7%", "the_Al_leaves_just_above_it_as": "AlF", "ratio_to_the_frozen_removal_energy": 1.91, "note": "After a kick of 26.6 eV, AlF turns back, with any bonds to the slab stretched far or broken. It then still has 4.9 eV of sideways motion, and wasn't followed further, so it might bounce off, and a kick under this threshold remove it in the end."}, "the_kicked_atoms": {"about": "In r²SCAN, before the kick. Bonds are judged by distance, up to 1.25 times the covalent radii's sum, but none is counted between a compound's cations, and only one for an H on a non-metal. Bader's charges scatter by about 0.1 e between like atoms.", "kicked_mass_Da": 46.0, "depth_of_the_Al_under_the_highest_atom_Å": 3.95, "bonds_to_the_rest_Å": {"Al–O": [1.78, 1.79, 1.81], "Al–F": [1.81], "F–Al": [1.8]}, "bonds_within_the_group_Å": {"Al–F": [1.82]}, "in_the_way": "Going straight, a kicked F would pass 1.50 Å from Al 80. They're 1.80 Å apart at rest, and their covalent radii sum to 1.78. So it probably has to squeeze past, and the threshold may not be a measure of its bonds alone.", "Bader_charges_e": {"the_kicked_Al": 2.51, "the_whole_group": 1.63, "mean_of_the_atoms_that_hold_it": {"Al": 2.5, "F": -0.89, "O": -1.65}}, "the_slab's_gap_on_these_k_points_eV": 4.77}, "frozen_removal_energy": {"about": "The energy to take the kicked atoms far away with every atom frozen, theirs and the slab's, as single points on the r²SCAN structure. The slab and the free atoms are each neutral, and each the lowest that a few starting spins led to. The other methods start from r²SCAN's electronic states, and only rVV10 has long-range dispersion. Nothing relaxes, so it's more than a desorption energy.", "eV": {"r²SCAN": 14.2, "r²SCAN+rVV10": 14.44, "PBEsol": 13.44, "RPBE": 11.84, "HSE06": 14.02}, "the_methods": "agree that it costs energy", "spread_eV": 2.61, "spread_%_of_r²SCAN's": 18.4, "moments_in_r²SCAN_μB": {"free AlF": 0, "the slab that is left": 2.0}}, "trials_in_r²SCAN": [{"kick_eV": 20.17, "outcome": "the Al turned back", "after_fs": 72, "steps_calculated": 50, "highest_rise_of_the_group's_centre_Å": 2.24, "drift_of_the_total_energy_%_of_the_kick": 0.9}, {"kick_eV": 25.21, "outcome": "the Al turned back", "after_fs": 277, "steps_calculated": 134, "highest_rise_of_the_group's_centre_Å": 3.08, "gained_by_changes_of_spin_state_eV": 0.02, "drift_of_the_total_energy_%_of_the_kick": 2.5}, {"kick_eV": 26.6, "outcome": "the Al turned back, while still moving fast sideways", "after_fs": 191, "steps_calculated": 131, "highest_rise_of_the_group's_centre_Å": 4.88, "gained_by_changes_of_spin_state_eV": 0.03, "drift_of_the_total_energy_%_of_the_kick": 0.9}, {"kick_eV": 27.5, "outcome": "AlF leaves", "after_fs": 127, "steps_calculated": 99, "highest_rise_of_the_group's_centre_Å": 5.92, "kinetic_energy_along_the_normal_eV": 2.12, "binding_that_remains_eV": 0.33, "spare_eV": 1.77, "gained_by_changes_of_spin_state_eV": 0.01, "drift_of_the_total_energy_%_of_the_kick": 0.1}, {"kick_eV": 31.51, "outcome": "AlF leaves", "after_fs": 78, "steps_calculated": 74, "highest_rise_of_the_group's_centre_Å": 5.44, "kinetic_energy_along_the_normal_eV": 7.86, "binding_that_remains_eV": 0.42, "spare_eV": 7.41, "gained_by_changes_of_spin_state_eV": 0.03, "drift_of_the_total_energy_%_of_the_kick": 0.1}], "the_slowest_flight_that_left": {"about": "In r²SCAN, after the kick of 27.5 eV. The rise, the kinetic energy and the pull are along the normal, for the centre of mass of the kicked atoms with any ligands that hung on them, less any that have broken away. Their moment is that within the PAW spheres, which hold only part of it.", "columns": ["fs", "rise_Å", "kinetic_energy_eV", "the_cell's_potential_energy_eV", "pull_back_eV_per_Å", "moment_μB"], "rows": [[5.09, 0.54, 24.77, 2.66, 9.1, 0.0], [10.61, 1.07, 18.89, 7.28, 12.69, 0.0], [16.87, 1.57, 12.31, 11.04, 12.09, 0.0], [23.86, 2.02, 8.23, 12.16, 6.38, 0.13], [33.2, 2.52, 5.97, 12.79, 2.9, 0.3], [43.93, 3.03, 4.79, 14.45, 2.11, 0.37], [56.03, 3.54, 3.86, 15.38, 1.5, 0.36], [69.13, 4.05, 3.23, 16.2, 1.09, 0.3], [82.38, 4.52, 2.75, 16.3, 0.89, 0.25], [97.37, 5.01, 2.42, 16.91, 0.54, 0.19], [114.3, 5.54, 2.21, 17.04, 0.29, 0.13]], "hardest_pull_eV_per_Å": 13.45, "at_a_rise_of_Å": 1.32, "as_AlF_comes_clear": {"angle_from_the_normal_deg": 57, "kinetic_energy_of_its_sideways_motion_eV": 4.85, "kinetic_energy_of_its_rotation_and_vibration_eV": 0.09, "kinetic_energy_of_the_slab_eV": 2.8, "largest_move_of_an_atom_of_the_slab_Å": 3.19}}, "tests_of_the_method": {"The frozen removal energy in r²SCAN on a shifted 2×2 mesh": {"eV": 14.2, "difference_eV": 0.01, "difference_%": 0.0}}, "structure": {"about": "In Å, with atoms counted from 0.", "cell": [[10.363, 0.0, 0.0], [-0.074, 10.699, 0.0], [0.0, 0.0, 25.6]], "symbols": ["Al", "Al", "O", "O", "O", "Al", "O", "Al", "O", "O", "O", "Al", "O", "O", "O", "Al", "O", "Al", "Al", "Al", "Al", "O", "O", "O", "O", "Al", "O", "O", "O", "Al", "O", "Al", "O", "Al", "Al", "O", "O", "O", "O", "Al", "O", "O", "Al", "O", "H", "H", "O", "H", "H", "O", "H", "H", "Al", "Al", "O", "O", "O", "O", "O", "Al", "O", "Al", "Al", "O", "O", "Al", "O", "Al", "O", "Al", "Al", "O", "Al", "O", "Al", "O", "O", "Al", "Al", "O", "Al", "O", "O", "Al", "O", "Al", "Al", "O", "O", "Al", "Al", "O", "O", "F", "F", "F", "F", "F", "F", "F", "F", "O", "F", "F"], "positions": [[1.776, 5.05, 4.104], [1.059, 2.227, 4.485], [7.309, 9.059, 3.923], [9.895, 2.857, 3.856], [2.843, 6.349, 4.106], [8.641, 10.293, 4.097], [2.407, 3.369, 4.13], [9.449, 4.684, 4.081], [7.394, 1.112, 4.008], [9.609, 8.793, 4.656], [0.419, 4.942, 5.326], [3.141, 7.388, 5.432], [5.21, 2.731, 4.013], [3.776, 9.044, 5.201], [1.708, 0.529, 4.281], [8.071, 7.672, 4.858], [9.387, 0.712, 5.424], [8.473, 2.212, 4.85], [3.864, 3.176, 5.336], [5.698, 9.097, 4.78], [2.936, 10.63, 5.5], [1.593, 7.613, 6.329], [4.031, 1.361, 5.509], [7.882, 4.029, 4.639], [8.667, 6.339, 3.703], [10.305, 8.272, 6.16], [9.011, 7.104, 6.36], [6.329, 7.542, 5.528], [4.096, 6.629, 6.674], [0.954, 4.024, 6.782], [0.801, 2.328, 6.245], [0.226, 0.58, 6.739], [2.728, 4.054, 6.619], [5.694, 1.061, 4.626], [6.879, 4.149, 6.114], [1.936, 10.629, 6.955], [9.971, 9.604, 7.252], [5.972, 10.427, 5.972], [5.134, 4.168, 6.174], [5.875, 6.843, 7.183], [7.274, 5.504, 7.122], [7.605, 2.534, 6.503], [4.009, 4.947, 7.604], [0.467, 5.129, 2.828], [0.559, 4.656, 2.0], [9.216, 6.821, 3.071], [5.081, 10.394, 3.52], [5.632, 10.403, 2.731], [5.85, 3.325, 3.611], [9.748, 10.666, 2.761], [9.607, 0.713, 2.198], [1.074, 0.032, 3.696], [8.886, 5.947, 7.685], [1.928, 7.203, 8.028], [10.104, 4.639, 7.902], [5.205, 5.772, 8.668], [2.469, 5.629, 8.564], [9.884, 1.314, 8.247], [0.25, 7.442, 8.681], [5.964, 10.166, 7.722], [2.421, 1.411, 9.372], [9.757, 4.352, 9.731], [2.586, 10.357, 8.686], [8.648, 5.86, 9.503], [2.701, 8.506, 8.884], [10.024, 9.164, 8.913], [6.338, 8.399, 8.238], [8.171, 1.769, 8.004], [0.606, 5.513, 10.542], [5.83, 2.852, 11.824], [0.635, 1.281, 9.654], [4.449, 10.537, 8.646], [5.096, 5.844, 10.417], [0.863, 10.229, 9.567], [3.635, 2.567, 9.844], [3.344, 4.037, 10.683], [8.803, 8.517, 9.995], [7.018, 8.442, 9.953], [2.795, 8.292, 10.662], [7.229, 0.446, 8.47], [8.914, 2.532, 12.111], [3.495, 6.66, 10.887], [6.504, 6.936, 10.759], [2.326, 5.358, 10.323], [6.141, 4.511, 11.153], [4.88, -0.043, 10.433], [6.995, 10.744, 12.284], [4.9, 1.73, 10.753], [6.369, 9.878, 10.817], [9.953, 7.015, 10.416], [7.67, 5.504, 11.051], [8.824, 4.073, 11.298], [7.312, 1.818, 11.983], [8.89, 6.626, 11.852], [1.087, 7.966, 11.153], [9.604, 2.566, 13.6], [4.366, 3.245, 8.432], [5.155, 3.117, 13.306], [8.451, 10.126, 12.761], [8.294, 3.156, 9.074], [10.997, 3.088, 9.797], [3.459, 9.795, 11.053], [9.927, 1.423, 11.114], [5.614, 10.709, 13.208]], "held_atoms": [0, 1, 2, 3, 4, 5, 6, 7, 8, 9, 10, 11, 12, 13, 14, 15, 16, 17, 18, 19, 20, 21, 22, 23, 24, 25, 26, 27, 28, 29, 30, 31, 32, 33, 34, 35, 36, 37, 38, 39, 40, 41, 42, 43, 44, 45, 46, 47, 48, 49, 50, 51], "kicked_atoms": [70, 102], "direction_of_the_kick": [0, 0, 1], "moves_of_over_0.2_Å_by_the_end_of_the_trial_at_27.5_eV": {"O 57": [-0.23, -0.38, 0.12], "O 60": [0.58, -0.25, 0.23], "Al 61": [-0.27, -0.14, 0.77], "O 63": [-0.03, -0.16, 0.16], "O 64": [-0.06, 0.01, 0.19], "Al 65": [-0.4, 0.49, -0.03], "Al 69": [-0.14, 0.29, 0.12], "Al 70": [2.71, -2.93, 5.94], "O 71": [0.11, -0.23, 0.18], "O 73": [0.19, -0.13, -0.33], "O 76": [-0.34, 0.19, -0.22], "Al 77": [-0.33, 0.3, 0.05], "Al 78": [-0.08, 0.05, 0.23], "Al 80": [-0.91, 1.18, 1.16], "O 82": [-0.26, 0.26, 0.03], "O 84": [-0.09, 0.23, 0.03], "Al 85": [-0.24, 0.13, 0.18], "Al 86": [-0.03, 0.35, 0.12], "O 87": [-0.02, 0.15, 0.26], "O 88": [-0.07, 0.38, 0.12], "Al 90": [-0.17, 0.46, 0.07], "O 91": [-0.27, 0.6, 0.73], "O 92": [-0.04, 0.49, 0.52], "F 93": [-0.11, 0.45, -0.12], "F 94": [-0.09, -0.12, 0.13], "F 95": [-2.27, 2.04, 0.91], "F 97": [-0.18, 0.41, 0.08], "F 98": [-0.01, 0.28, -0.04], "F 99": [-0.08, -0.23, 0.4], "F 100": [-0.91, -0.39, 1.27], "O 101": [0.1, -0.11, 0.48], "F 102": [4.68, -3.63, 5.89], "F 103": [0.06, 0.19, 0.26]}}, "run_times": ["r²SCAN relaxation in VASP (104 atoms): 619 s on 32 vCPUs (AMD EPYC).", "single point in VASP (r²SCAN), 6 runs (102 to 104 atoms): 44 to 825 s each on 32 vCPUs (AMD EPYC, Intel Xeon).", "single points of a free atom or molecule in VASP, in several spin states (r²SCAN), 3 runs (2 atoms): 25 to 39 s each on 16 vCPUs (AMD EPYC, Intel Xeon).", "a leg of a r²SCAN trajectory in VASP, 12 runs (104 atoms): 2,792 to 5,346 s each on 32 vCPUs (AMD EPYC, Intel Xeon).", "single points in VASP (r²SCAN, r²SCAN+rVV10, PBEsol, RPBE), 2 runs (102 to 104 atoms): 102 to 293 s each on 32 vCPUs (AMD EPYC).", "single points of a free atom or molecule in VASP, in several spin states (r²SCAN, r²SCAN+rVV10, PBEsol, RPBE) (2 atoms): 51 s on 16 vCPUs (AMD EPYC).", "r²SCAN single point in VASP, with Bader's charges by critic2 (104 atoms): 66 s on 32 vCPUs (AMD EPYC).", "single points in VASP (r²SCAN, HSE06), 2 runs (102 to 104 atoms): 308 to 732 s each on 32 vCPUs (AMD EPYC, Intel Xeon).", "single points of a free atom or molecule in VASP, in several spin states (r²SCAN, HSE06) (2 atoms): 52 s on 16 vCPUs (AMD EPYC)."]}